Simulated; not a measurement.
{"formula": "CaAuIn3", "space_group": "I4mm", "property": "electric field gradients and quadrupole couplings", "method": {"name": "r²SCAN", "program": "dft", "known_error": "These runs use's own PAW data, which differ from the ground state's."}, "notes": ["The gradients are for atoms at rest. Vzz is the tensor's principal value of largest size. A coupling is the size of eQVzz/h, for the isotope's tabulated quadrupole moment Q (Stone, IAEA, INDC(NDS)-0833, 2021). A site's number counts its element's sites in the structure's order.", "Spin–orbit coupling is left out, which can move the gradients at and beside Au and In. In our tests it moved some heavy elements' by next to nothing, and Bi's in Bi₂Se₃ by over half.", "At Ca, In1 and In2, a coarser mesh of k-points may change the gradient by up to a quarter, or by 0.04 × 10²¹ V/m² where it is small."], "structure": {"cell": {"a": 4.426, "c": 12.874}, "sites": [["Ca", "2a", 0, 0, 0], ["Au", "2a", 0, 0, 0.4161], ["In", "2a", 0, 0, 0.6231], ["In", "4b", 0, 0.5, 0.2779]], "relaxed_in": "r²SCAN", "starting_structure": "a calculated one from the Alexandria database"}, "values": {"sites": {"Ca": {"Vzz_1e21_V_per_m2": 1.96, "asymmetry": 0.0, "isotope": "43Ca", "quadrupole_coupling_size_MHz": 1.93, "highest_NQR_line_MHz": 0.414}, "Au": {"Vzz_1e21_V_per_m2": -15.4, "asymmetry": 0.0, "Vzz_axis": "along c (towards a neighbouring In)", "isotope": "197Au", "quadrupole_coupling_size_MHz": 204, "highest_NQR_line_MHz": 102}, "In1": {"Vzz_1e21_V_per_m2": -11.8, "asymmetry": 0.0, "isotope": "115In", "quadrupole_coupling_size_MHz": 220, "highest_NQR_line_MHz": 36.7}, "In2": {"Vzz_1e21_V_per_m2": -6.09, "asymmetry": 0.18, "isotope": "115In", "quadrupole_coupling_size_MHz": 114, "highest_NQR_line_MHz": 18.9}}}, "ground_state": {"method": "r²SCAN", "program": "dft", "energy_above_hull_meV_per_atom": 28, "magnetic_order": "none"}, "notes_on_the_results": {"notes": ["By Löwdin's projections in the DFT code, Au's d orbitals hold 9.64 electrons, and dxy + dx²−y² − (dxz + dyz)/2 − dz² is +0.02, with z along the axis of Vzz. These counts move charge from anions to cations, so they compare only between sites with like neighbours, and to about 0.03 electron. A positive imbalance makes Vzz more positive, but uneven p orbitals, which aren't counted, often outweigh it.", "The gradient at Au is less sure than the known error says. Those of linear gold(I) were 11 to 38% too small, and those of square-planar gold(III) up to 1.9 mm/s off, most of all where the measured one is near zero."]}, "run_times": {"this_property": ["r²SCAN single point with electric field gradients (5 atoms, 3,200 k-points): 45 s on 4 vCPUs (Intel Xeon).", "r²SCAN single point with electric field gradients on a coarser k-mesh as a check (5 atoms, 1,600 k-points): 21 s on 4 vCPUs (Intel Xeon).", "r²SCAN single point (5 atoms, 800 k-points): 16 s on 4 vCPUs (AMD EPYC).", "Together these used 5.5 vCPU-minutes."]}}